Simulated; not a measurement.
{"material": "amorphous SiO₂/largely crystalline HfO₂ with an oxide layer of 75% Pa and 25% V", "family": "dipole layers between amorphous silica and largely crystalline hafnia", "design": {"dopant": "V", "codopant": "Pa", "share": 75}, "added_cations_1e14_per_cm2": {"Pa": 5.44, "V": 1.81}, "method": "Learned potentials made this structure. NEP89 quenched the two films, and PET-MAD relaxed them, and then, with every mass set to 25 u, melted the middle of the stack at 5000 K, held it at 3200 K for 4.5 ps, cooled it to 1400 K in 9 ps and then to 100 K, and relaxed it. r²SCAN at 500 eV (PAW, Γ point, dipole correction) then relaxed it for up to 12 steps, towards 0.12 eV/Å. Atoms tagged 0 stayed where the potentials put them, and those tagged 2 moved as one body. The undoped stacks' and crystalline oxides' values were calculated beforehand in the DFT code, with the same PAW files. A threshold shift is the vacuum step of a blank, which is the same stack with a layer of HfO₂, less this stack's.", "check_against_measurements": "This method missed its check: for six elements, differences between mean shifts were 0.32 V off, where 0.25 was allowed and predicting no change gives 0.44. That supports a large change's direction, and not its size. The other quantities are unchecked. No measured shift was compared for Pa. No measured shift was compared for V.", "limits": "There is no silicon channel, gate metal or fixed charge, and the layer was put at the interface by hand. The potentials have no explicit long-range electrostatics. PET-MAD's energies favour large dipoles more than r²SCAN's do, so it probably exaggerates differences between layers. The slab's free faces can set its gap. The melt's height is fixed by an assumed volume for each oxide, which the added thickness mostly repeats.", "note": "This is one small glass. Its step scatters from glass to glass by 0.6 to 1.2 V, depending on the layer, so only the mean of many is a prediction. A state's shares are as the DFT code divides it among the atoms, and another division would give other shares.", "zero_of_the_shifts": "The blank only adds HfO₂ to HfO₂, which should shift nothing, yet its vacuum step lies 0.26 ± 0.05 V from that of the stack with no layer, for an unknown cause. So the zero of these shifts is unsure by about that much, and those from the blank were mostly more negative than the measured ones.", "threshold_shift_of_all_cells_V": {"mean": -0.267, "standard_error": 0.06, "cells": 127, "mean_from_the_stack_with_no_layer": -0.001}, "r2SCAN": {"vacuum_step_hafnia_less_silica_eV": -1.328, "slab_gap_eV": 2.978, "highest_filled_state_shares": {"O": 0.88, "Si": 0.0, "Hf": 0.03, "Pa": 0.08, "V": 0.01}, "lowest_empty_state_shares": {"O": 0.26, "Si": 0.0, "Hf": 0.03, "Pa": 0.09, "V": 0.62}, "threshold_shift_V": -0.449, "largest_force_left_eV_per_angstrom": 0.111, "dopants": {"Pa": {"effective_coordination_number": 5.12, "oxygen_bond_angstrom": 2.159, "share_of_its_oxygens_on_Si": 0.3, "share_of_its_oxygens_on_Hf": 0.53}, "V": {"effective_coordination_number": 4.0, "oxygen_bond_angstrom": 1.727, "share_of_its_oxygens_on_Si": 0.0, "share_of_its_oxygens_on_Hf": 0.75}}, "Si_O_Si_bridges": 42, "oxygens_on_one_Si": 12, "O_O_bonds": 0}, "structure_from_the_learned_potentials": {"cell_angstrom": [10.5, 10.5, 30.0], "elements": "O O Si O Si Si Si O O O O Si O O O O O O O Si O Si O Si O Si Si O O Si O Si O O O O O Si O O Si O Si Si O O Si O O O O Si Si O O O Si O Si O O O O O O O O Si O Si Si O O O O O Hf O O Hf Hf Hf O O Hf O O O O O Hf O O Hf Hf Hf Hf O O O O O Hf O Hf O O O Hf O O O O O O O Hf Hf Hf Hf Hf O Hf Hf O O O O O O Hf O O Hf O O O Hf O O Hf O O O Pa O O Pa O O Pa O V O O Pa O O Pa Pa O O O O V O O O O O O O", "tags": "1010111001001001011010101001001001000011101110100000010011100111011000101121211111112112222112121211112112212112222211111121211111112111122111111111111111111111111111111111", "positions_angstrom": [[3.967, 1.314, 9.811], [4.858, 1.587, 7.518], [6.051, 5.776, 10.024], [4.294, 5.002, 6.597], [0.474, 2.696, 11.022], [1.696, 0.023, 10.717], [0.679, 7.785, 11.148], [9.667, 4.363, 6.001], [8.791, 8.791, 8.144], [0.991, 1.369, 10.148], [9.619, 6.216, 7.664], [8.195, 3.984, 6.622], [4.335, 2.962, 11.756], [8.882, 0.385, 5.05], [7.023, 5.058, 6.266], [9.536, 3.254, 10.489], [2.601, 3.229, 5.785], [2.749, 0.654, 11.859], [7.29, 1.971, 10.189], [2.325, 1.642, 5.886], [0.17, 6.921, 12.416], [7.65, 1.052, 5.896], [2.452, 9.633, 9.561], [9.894, 7.629, 8.401], [4.522, 8.653, 10.681], [5.708, 5.776, 6.854], [1.197, 8.036, 6.125], [3.066, 6.785, 13.105], [0.794, 8.129, 7.722], [0.125, 5.529, 6.571], [4.48, 5.547, 10.396], [8.999, 10.402, 8.15], [2.305, 1.253, 7.489], [2.161, 7.282, 10.547], [0.942, 1.291, 5.143], [7.701, 0.554, 7.448], [5.988, 5.991, 8.441], [3.509, 1.893, 8.396], [6.594, 7.115, 10.774], [8.149, 6.326, 13.085], [4.185, 1.382, 11.404], [0.524, 9.231, 5.272], [6.031, 8.562, 11.284], [3.285, 8.222, 9.739], [0.476, 2.145, 12.548], [8.339, 3.732, 8.219], [8.34, 1.65, 13.575], [3.242, 3.494, 8.405], [4.696, 9.592, 6.962], [5.389, 7.23, 6.192], [7.774, 2.646, 5.843], [4.857, 0.524, 6.26], [4.173, 8.086, 6.869], [7.083, 4.558, 10.365], [3.883, 7.493, 8.363], [3.593, 0.827, 5.277], [8.06, 3.378, 9.809], [2.532, 3.67, 13.547], [9.575, 6.902, 13.652], [1.544, 5.079, 7.231], [6.196, 0.616, 5.362], [7.559, 2.936, 12.991], [5.36, 0.742, 12.276], [10.101, 7.482, 9.984], [0.556, 6.672, 5.504], [9.122, 0.302, 9.694], [1.536, 3.918, 10.89], [10.387, 0.167, 5.63], [2.803, 8.039, 6.009], [2.924, 4.26, 7.0], [7.933, 0.572, 10.781], [10.269, 0.291, 7.24], [0.534, 1.205, 20.685], [8.5, 0.943, 22.184], [6.078, 4.476, 23.126], [9.268, 1.777, 18.532], [1.804, 6.222, 24.103], [5.0, 6.199, 21.293], [7.336, 6.333, 16.541], [2.231, 7.896, 17.972], [4.516, 5.477, 19.222], [8.628, 1.622, 16.655], [2.245, 5.685, 15.448], [8.517, 8.03, 22.121], [9.489, 0.974, 23.881], [5.054, 2.711, 21.691], [3.186, 0.99, 20.224], [6.077, 0.976, 23.134], [8.275, 2.724, 24.228], [3.133, 7.974, 24.065], [6.966, 6.228, 22.508], [7.602, 9.791, 20.486], [7.54, 6.35, 20.596], [1.804, 9.72, 24.107], [3.924, 7.95, 22.131], [6.967, 2.725, 22.509], [1.61, 2.956, 20.458], [8.273, 6.218, 24.224], [10.205, 9.34, 20.001], [7.27, 0.736, 14.47], [3.12, 8.196, 16.316], [2.766, 8.212, 20.069], [9.491, 4.474, 23.868], [3.407, 10.21, 14.258], [2.361, 4.364, 16.928], [3.129, 0.972, 24.054], [0.052, 2.716, 23.165], [7.699, 2.554, 20.531], [6.967, 9.726, 22.512], [8.404, 4.479, 22.137], [2.72, 6.23, 22.321], [8.272, 9.72, 24.234], [0.051, 6.222, 23.168], [0.051, 9.72, 23.176], [6.076, 7.976, 23.135], [0.764, 4.469, 24.941], [4.07, 4.485, 22.276], [4.133, 0.97, 22.221], [9.057, 0.761, 20.206], [6.399, 3.992, 16.98], [9.618, 5.826, 16.884], [9.912, 5.96, 14.919], [9.489, 7.974, 23.877], [8.624, 7.994, 20.008], [3.131, 4.476, 24.053], [7.634, 8.396, 18.269], [2.74, 5.952, 18.248], [2.529, 9.714, 22.207], [6.383, 4.65, 18.989], [6.724, 2.082, 16.939], [5.69, 3.258, 13.396], [5.0, 9.703, 21.683], [0.764, 0.974, 24.95], [10.389, 9.146, 15.664], [9.209, 8.371, 14.272], [0.367, 7.724, 17.12], [0.012, 4.069, 20.343], [1.803, 2.721, 24.101], [0.762, 7.968, 24.948], [0.476, 4.55, 17.279], [1.674, 9.96, 20.316], [3.303, 4.301, 20.354], [0.949, 0.234, 15.09], [2.582, 2.746, 22.254], [8.53, 4.398, 19.751], [8.623, 0.732, 12.243], [4.374, 4.018, 17.591], [1.964, 1.69, 14.087], [5.158, 7.186, 18.193], [2.435, 2.443, 16.109], [3.125, 4.963, 11.907], [4.578, 0.194, 16.979], [2.719, 7.18, 14.796], [1.956, 10.027, 18.271], [6.969, 9.762, 10.717], [6.368, 6.577, 14.137], [8.436, 4.126, 17.328], [4.654, 2.035, 14.566], [5.312, 10.435, 14.488], [3.338, 1.281, 17.862], [4.694, 6.754, 15.066], [5.228, 5.148, 12.846], [0.788, 9.389, 11.472], [1.334, 8.064, 14.527], [6.503, 7.718, 17.238], [9.355, 2.074, 14.781], [2.034, 2.775, 18.523], [9.056, 10.233, 16.615], [9.369, 6.337, 18.901], [6.286, 4.398, 15.033], [6.268, 8.686, 15.864], [5.972, 8.528, 12.92]]}, "structure_after_r2SCAN": {"cell_angstrom": [10.5, 10.5, 30.0], "elements": "O O Si O Si Si Si O O O O Si O O O O O O O Si O Si O Si O Si Si O O Si O Si O O O O O Si O O Si O Si Si O O Si O O O O Si Si O O O Si O Si O O O O O O O O Si O Si Si O O O O O Hf O O Hf Hf Hf O O Hf O O O O O Hf O O Hf Hf Hf Hf O O O O O Hf O Hf O O O Hf O O O O O O O Hf Hf Hf Hf Hf O Hf Hf O O O O O O Hf O O Hf O O O Hf O O Hf O O O Pa O O Pa O O Pa O V O O Pa O O Pa Pa O O O O V O O O O O O O", "tags": "1010111001001001011010101001001001000011101110100000010011100111011000101121211111112112222112121211112112212112222211111121211111112111122111111111111111111111111111111111", "positions_angstrom": [[3.984, 1.323, 9.807], [4.858, 1.587, 7.518], [6.054, 5.763, 10.02], [4.294, 5.002, 6.597], [0.499, 2.712, 11.005], [1.703, 0.027, 10.694], [0.685, 7.792, 11.133], [9.667, 4.363, 6.001], [8.791, 8.791, 8.144], [1.014, 1.384, 10.13], [9.619, 6.216, 7.664], [8.195, 3.984, 6.622], [4.207, 2.968, 11.813], [8.882, 0.385, 5.05], [7.023, 5.058, 6.266], [9.546, 3.233, 10.487], [2.601, 3.229, 5.785], [2.758, 0.64, 11.842], [7.29, 1.969, 10.165], [2.325, 1.642, 5.886], [0.177, 6.924, 12.402], [7.65, 1.052, 5.896], [2.458, 9.637, 9.541], [9.894, 7.629, 8.401], [4.517, 8.665, 10.675], [5.708, 5.776, 6.854], [1.197, 8.036, 6.125], [3.219, 6.833, 13.136], [0.794, 8.129, 7.722], [0.125, 5.529, 6.571], [4.498, 5.5, 10.43], [8.999, 10.402, 8.15], [2.305, 1.253, 7.489], [2.181, 7.279, 10.568], [0.942, 1.291, 5.143], [7.701, 0.554, 7.448], [5.988, 5.991, 8.441], [3.509, 1.893, 8.396], [6.576, 7.11, 10.781], [8.087, 6.451, 13.1], [4.173, 1.403, 11.391], [0.524, 9.231, 5.272], [6.022, 8.558, 11.284], [3.287, 8.228, 9.727], [0.539, 2.154, 12.537], [8.339, 3.732, 8.219], [8.291, 1.769, 13.521], [3.242, 3.494, 8.405], [4.696, 9.592, 6.962], [5.389, 7.23, 6.192], [7.774, 2.646, 5.843], [4.857, 0.524, 6.26], [4.173, 8.086, 6.869], [7.106, 4.567, 10.356], [3.883, 7.493, 8.363], [3.593, 0.827, 5.277], [8.072, 3.376, 9.803], [2.433, 3.822, 13.554], [9.538, 7.042, 13.594], [1.544, 5.079, 7.231], [6.196, 0.616, 5.362], [7.57, 3.049, 12.859], [5.397, 0.823, 12.245], [10.109, 7.469, 9.98], [0.556, 6.672, 5.504], [9.123, 0.29, 9.705], [1.551, 3.946, 10.874], [10.387, 0.167, 5.63], [2.803, 8.039, 6.009], [2.924, 4.26, 7.0], [7.919, 0.574, 10.773], [10.269, 0.291, 7.24], [0.45, 1.312, 20.653], [8.399, 1.039, 22.163], [5.995, 4.594, 23.093], [9.202, 1.701, 18.388], [1.721, 6.34, 24.07], [4.926, 6.314, 21.267], [7.241, 6.385, 16.477], [2.208, 8.012, 17.957], [4.453, 5.58, 19.219], [8.501, 1.56, 16.551], [2.204, 5.79, 15.411], [8.439, 8.152, 22.087], [9.406, 1.091, 23.848], [4.982, 2.828, 21.66], [3.089, 1.138, 20.212], [5.994, 1.093, 23.1], [8.192, 2.841, 24.194], [3.05, 8.092, 24.031], [6.883, 6.346, 22.475], [7.534, 9.908, 20.426], [7.483, 6.47, 20.558], [1.721, 9.837, 24.073], [3.829, 8.071, 22.086], [6.884, 2.842, 22.475], [1.564, 3.04, 20.412], [8.19, 6.336, 24.19], [10.152, 9.442, 19.965], [7.063, 1.089, 14.465], [3.134, 8.267, 16.307], [2.702, 8.308, 20.074], [9.408, 4.592, 23.835], [3.402, 10.083, 14.136], [2.31, 4.468, 16.896], [3.046, 1.089, 24.021], [-0.031, 2.834, 23.131], [7.686, 2.665, 20.495], [6.884, 9.843, 22.478], [8.314, 4.6, 22.098], [2.634, 6.344, 22.294], [8.189, 9.837, 24.2], [-0.032, 6.339, 23.134], [-0.032, 9.837, 23.143], [5.993, 8.093, 23.102], [0.681, 4.587, 24.907], [3.986, 4.602, 22.254], [4.047, 1.088, 22.195], [8.978, 0.894, 20.169], [6.367, 4.082, 17.017], [9.592, 5.994, 16.907], [9.828, 6.2, 14.945], [9.406, 8.092, 23.843], [8.569, 8.134, 19.976], [3.048, 4.593, 24.019], [7.58, 8.458, 18.189], [2.688, 6.057, 18.21], [2.452, 9.84, 22.177], [6.29, 4.733, 19.042], [6.651, 2.18, 17.044], [5.687, 3.171, 13.406], [4.925, 9.828, 21.636], [0.68, 1.092, 24.917], [10.426, 9.244, 15.543], [9.3, 8.585, 14.05], [0.358, 7.865, 17.086], [-0.039, 4.136, 20.284], [1.72, 2.838, 24.068], [0.679, 8.086, 24.915], [0.418, 4.672, 17.193], [1.608, 10.082, 20.285], [3.223, 4.422, 20.335], [0.982, 0.37, 15.124], [2.508, 2.864, 22.232], [8.462, 4.57, 19.762], [8.563, 0.753, 12.264], [4.33, 4.118, 17.571], [2.057, 1.767, 14.049], [5.107, 7.307, 18.205], [2.435, 2.542, 16.086], [3.101, 5.015, 11.931], [4.474, 0.302, 16.761], [2.757, 7.268, 14.794], [2.019, 10.148, 18.26], [6.966, 9.754, 10.724], [6.288, 6.519, 14.127], [8.374, 4.325, 17.493], [4.393, 1.963, 14.424], [5.252, 10.394, 14.441], [3.361, 1.412, 17.817], [4.728, 6.672, 15.218], [5.229, 5.052, 12.874], [0.783, 9.397, 11.437], [1.375, 8.13, 14.463], [6.424, 7.778, 17.189], [9.307, 2.132, 14.739], [2.038, 2.876, 18.478], [8.929, 10.197, 16.411], [9.363, 6.487, 18.918], [6.284, 4.282, 15.028], [6.222, 8.757, 15.802], [5.924, 8.547, 12.924]]}, "run_times": ["melt and quench of 2 cells with the learned potential PET-MAD, 64 runs (172 atoms): 1,989 to 6,439 s each on 4 vCPUs (AMD EPYC, Intel Xeon).", "r²SCAN relaxation, 128 runs (172 atoms): 423 to 2,079 s each on 16 vCPUs (AMD EPYC, Intel Xeon).", "HSE06 single point, 4 runs (172 atoms): 623 to 1,666 s each on 16 vCPUs (AMD EPYC, Intel Xeon)."]}